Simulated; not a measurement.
{"formula": "WRuP", "space_group": "Pnma", "property": "Bader charges", "method": {"name": "r²SCAN, with Bader's analysis of the density", "program": "our DFT code", "known_error": "In our tests on over 100 crystals, our DFT code's and VASP's mean charges of an element differed by 0.01 e in the median, and by about 0.3 e at most, in perchlorates, where our DFT code's match a calculation with all the electrons."}, "notes": ["A Bader charge is not an oxidation state: in a salt it's usually smaller, and in an alloy it also counts how the atoms share the space.", "Our own script averages the atoms' charges, and gives any maximum of the density on a bond between two like atoms of a non-metal or metalloid to those atoms.", "Electrons between the atoms, as in an electride, count as an atom's unless the density has a maximum there.", "The values leave out spin–orbit coupling."], "structure": {"cell": {"a": 5.935, "b": 3.894, "c": 6.974}, "sites": [["W", "4c", 0.0257, 0.25, 0.1701], ["Ru", "4c", 0.139, 0.25, 0.5716], ["P", "4c", 0.2526, 0.25, 0.883]], "relaxed_in": "r²SCAN", "starting_structure": "a calculated one from the Alexandria database"}, "values": {"mean_charges_e": {"W": 0.94, "Ru": -0.28, "P": -0.66}, "mean_basin_volumes_Å3": {"W": 13.8, "Ru": 13.8, "P": 12.7}}, "ground_state": {"method": "r²SCAN", "program": "our DFT code", "energy_above_hull_meV_per_atom": 58, "magnetic_order": "none"}, "run_times": {"this_property": ["Our DFT code, r²SCAN single point with Bader charges (12 atoms, 540 k-points): 58 s on 4 vCPUs (AMD EPYC)."]}}